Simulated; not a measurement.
{"material": "amorphous SiO₂/largely crystalline HfO₂ with an oxide layer of 75% Ba and 25% Cs", "family": "dipole layers between amorphous silica and largely crystalline hafnia", "design": {"dopant": "Ba", "codopant": "Cs", "share": 25}, "added_cations_1e14_per_cm2": {"Ba": 5.44, "Cs": 1.81}, "method": "Learned potentials made this structure. NEP89 quenched the two films, and PET-MAD relaxed them, and then, with every mass set to 25 u, melted the middle of the stack at 5000 K, held it at 3200 K for 4.5 ps, cooled it to 1400 K in 9 ps and then to 100 K, and relaxed it. r²SCAN at 500 eV (PAW, Γ point, dipole correction) then relaxed it for up to 12 steps, towards 0.12 eV/Å. Atoms tagged 0 stayed where the potentials put them, and those tagged 2 moved as one body. The undoped stacks' and crystalline oxides' values were calculated beforehand in the DFT code, with the same PAW files. A threshold shift is the vacuum step of a blank, which is the same stack with a layer of HfO₂, less this stack's.", "check_against_measurements": "This method missed its check: for six elements, differences between mean shifts were 0.32 V off, where 0.25 was allowed and predicting no change gives 0.44. That supports a large change's direction, and not its size. The other quantities are unchecked. No measured shift was compared for Ba. No measured shift was compared for Cs.", "limits": "There is no silicon channel, gate metal or fixed charge, and the layer was put at the interface by hand. The potentials have no explicit long-range electrostatics. PET-MAD's energies favour large dipoles more than r²SCAN's do, so it probably exaggerates differences between layers. The slab's free faces can set its gap. The melt's height is fixed by an assumed volume for each oxide, which the added thickness mostly repeats.", "note": "This is one small glass. Its step scatters from glass to glass by 0.6 to 1.2 V, depending on the layer, so only the mean of many is a prediction. A state's shares are as the DFT code divides it among the atoms, and another division would give other shares.", "zero_of_the_shifts": "The blank only adds HfO₂ to HfO₂, which should shift nothing, yet its vacuum step lies 0.26 ± 0.05 V from that of the stack with no layer, for an unknown cause. So the zero of these shifts is unsure by about that much, and those from the blank were mostly more negative than the measured ones.", "threshold_shift_of_all_cells_V": {"mean": -1.542, "standard_error": 0.089, "cells": 127, "mean_from_the_stack_with_no_layer": -1.273}, "r2SCAN": {"vacuum_step_hafnia_less_silica_eV": 0.864, "slab_gap_eV": 3.162, "highest_filled_state_shares": {"Si": 0.0, "O": 0.95, "Hf": 0.05, "Ba": 0.0, "Cs": 0.0}, "lowest_empty_state_shares": {"Si": 0.22, "O": 0.63, "Hf": 0.03, "Ba": 0.11, "Cs": 0.01}, "threshold_shift_V": -2.705, "largest_force_left_eV_per_angstrom": 0.119, "dopants": {"Ba": {"effective_coordination_number": 5.27, "oxygen_bond_angstrom": 2.682, "share_of_its_oxygens_on_Si": 0.56, "share_of_its_oxygens_on_Hf": 0.48}, "Cs": {"effective_coordination_number": 6.95, "oxygen_bond_angstrom": 3.2, "share_of_its_oxygens_on_Si": 0.5, "share_of_its_oxygens_on_Hf": 0.56}}, "Si_O_Si_bridges": 45, "oxygens_on_one_Si": 7, "O_O_bonds": 0}, "structure_from_the_learned_potentials": {"cell_angstrom": [10.5, 10.5, 30.0], "elements": "Si O O O O Si Si O O O Si O Si O O Si Si O Si Si O O O O O O O Si O O Si O O O O O O O Si O Si Si O O Si O Si O O O O Si O O O O Si O O O Si O O Si O O Si O O Si Si Si O O O O Hf O O Hf Hf O O O O O Hf O O O O O Hf O O O Hf O O O O O O Hf O O Hf Hf Hf O O O O O Hf O O Hf Hf Hf O O Hf O O Hf O O O O Hf Hf O O Hf O Hf O Hf Hf O Hf Hf O O Ba Cs O Ba Ba Ba O O O Ba Cs Ba O O", "tags": "111110100100100011010101010011010011110010011010100100100001111001011011112111211211121112121122212211112122121221111112222221212122112222122222111111111111111", "positions_angstrom": [[7.151, 3.911, 12.042], [9.853, 6.854, 13.213], [3.689, 2.576, 12.599], [0.023, 9.267, 12.05], [6.367, 2.844, 13.034], [1.683, 9.349, 5.983], [9.372, 6.507, 9.71], [3.358, 4.165, 8.579], [4.925, 0.256, 5.741], [8.808, 7.62, 10.79], [9.61, 0.079, 6.168], [5.833, 0.377, 8.208], [2.627, 2.053, 11.479], [0.012, 7.313, 8.86], [5.95, 8.423, 5.412], [5.747, 9.278, 8.478], [7.742, 1.935, 10.016], [1.381, 3.074, 11.533], [7.364, 8.308, 6.256], [4.901, 2.66, 13.712], [2.105, 6.207, 7.827], [7.893, 4.974, 13.119], [8.967, 1.576, 5.99], [7.415, 0.445, 14.64], [4.511, 8.769, 7.532], [5.765, 9.33, 10.102], [7.072, 8.589, 7.839], [4.584, 9.181, 5.938], [8.074, 8.611, 13.041], [2.023, 0.572, 12.009], [1.116, 0.447, 8.288], [6.11, 1.716, 10.314], [8.209, 4.13, 6.68], [3.106, 8.949, 5.26], [9.708, 5.008, 15.208], [9.75, 5.284, 10.674], [8.236, 2.984, 11.163], [5.902, 10.454, 12.367], [8.014, 2.541, 6.912], [8.266, 6.064, 8.58], [9.383, 8.096, 12.261], [0.682, 6.831, 7.455], [0.907, 7.991, 6.377], [1.401, 4.855, 9.85], [6.394, 0.199, 10.873], [1.533, 2.036, 8.274], [5.97, 0.007, 14.007], [8.243, 2.182, 8.484], [1.636, 5.883, 12.052], [2.145, 10.183, 7.295], [6.48, 2.259, 6.504], [1.393, 9.739, 11.257], [10.131, 0.107, 7.725], [10.202, 5.732, 6.799], [4.883, 1.154, 14.444], [7.892, 6.78, 6.086], [8.597, 5.654, 7.03], [3.987, 2.076, 7.314], [8.492, 9.428, 5.848], [6.212, 4.755, 11.122], [0.685, 4.652, 11.326], [3.492, 6.452, 10.196], [8.015, 0.36, 10.553], [5.31, 1.259, 6.945], [0.48, 10.253, 5.289], [3.328, 1.929, 10.02], [3.064, 2.584, 8.512], [1.16, 10.243, 9.752], [3.917, 6.855, 12.851], [2.675, 5.5, 9.146], [2.844, 6.902, 11.677], [9.424, 5.3, 13.679], [6.804, 7.618, 19.47], [7.412, 2.694, 20.32], [1.896, 9.355, 22.926], [1.89, 8.001, 18.9], [3.627, 4.045, 19.593], [5.089, 2.958, 18.846], [8.895, 9.355, 22.924], [8.123, 7.077, 18.152], [0.244, 9.329, 19.336], [3.646, 9.029, 24.739], [0.281, 8.117, 20.864], [3.664, 5.411, 21.127], [2.952, 6.141, 16.164], [1.892, 1.382, 22.724], [8.826, 1.159, 20.54], [0.109, 5.323, 21.047], [3.724, 2.648, 21.035], [5.395, 4.103, 22.924], [7.063, 0.267, 21.101], [8.896, 4.107, 22.928], [5.541, 1.632, 20.486], [9.814, 9.729, 15.18], [3.645, 1.336, 24.679], [0.144, 6.588, 24.689], [3.647, 10.468, 23.208], [2.185, 2.741, 18.971], [7.146, 6.587, 24.684], [1.896, 4.106, 22.923], [4.063, 8.593, 17.485], [3.94, 7.872, 20.399], [3.54, 0.137, 21.066], [3.726, 9.496, 19.283], [0.148, 3.777, 24.738], [1.973, 0.077, 18.967], [5.395, 7.882, 24.314], [0.144, 10.47, 23.209], [8.783, 4.383, 20.489], [7.144, 3.777, 24.74], [0.256, 0.329, 21.041], [0.144, 9.03, 24.738], [8.893, 1.383, 22.728], [5.126, 0.366, 18.969], [1.603, 6.691, 20.646], [8.639, 5.189, 18.66], [1.326, 2.404, 15.645], [5.496, 6.584, 20.553], [3.266, 6.812, 17.948], [8.895, 7.883, 24.315], [8.896, 6.634, 22.73], [3.647, 6.586, 24.686], [5.395, 2.631, 24.314], [5.393, 1.382, 22.728], [0.145, 1.336, 24.681], [2.031, 1.454, 20.582], [7.144, 9.028, 24.739], [10.391, 4.3, 12.818], [5.393, 6.63, 22.731], [4.798, 5.734, 18.749], [8.895, 2.631, 24.314], [1.894, 7.884, 24.318], [2.081, 5.439, 18.986], [7.042, 5.294, 21.108], [0.146, 5.222, 23.215], [5.396, 9.353, 22.922], [3.646, 5.22, 23.213], [7.146, 1.336, 24.685], [8.08, 9.024, 15.027], [7.146, 5.219, 23.213], [1.894, 6.634, 22.734], [1.896, 2.632, 24.31], [7.147, 10.47, 23.211], [3.645, 3.778, 24.738], [5.789, 9.024, 14.576], [0.347, 4.0, 17.609], [7.318, 2.367, 17.171], [9.755, 8.031, 18.156], [2.112, 4.497, 14.404], [6.145, 7.097, 11.531], [3.394, 1.578, 16.918], [9.197, 0.11, 18.931], [4.596, 3.741, 14.834], [2.362, 8.458, 11.419], [5.304, 6.457, 15.153], [1.909, 8.685, 15.007], [10.161, 1.497, 14.013], [9.953, 2.818, 20.015], [7.555, 7.492, 16.268]]}, "structure_after_r2SCAN": {"cell_angstrom": [10.5, 10.5, 30.0], "elements": "Si O O O O Si Si O O O Si O Si O O Si Si O Si Si O O O O O O O Si O O Si O O O O O O O Si O Si Si O O Si O Si O O O O Si O O O O Si O O O Si O O Si O O Si O O Si Si Si O O O O Hf O O Hf Hf O O O O O Hf O O O O O Hf O O O Hf O O O O O O Hf O O Hf Hf Hf O O O O O Hf O O Hf Hf Hf O O Hf O O Hf O O O O Hf Hf O O Hf O Hf O Hf Hf O Hf Hf O O Ba Cs O Ba Ba Ba O O O Ba Cs Ba O O", "tags": "111110100100100011010101010011010011110010011010100100100001111001011011112111211211121112121122212211112122121221111112222221212122112222122222111111111111111", "positions_angstrom": [[7.021, 4.023, 11.93], [9.786, 6.917, 13.187], [3.577, 2.706, 12.581], [0.036, 9.273, 11.986], [6.234, 3.011, 12.967], [1.683, 9.349, 5.983], [9.346, 6.541, 9.708], [3.358, 4.165, 8.579], [4.925, 0.256, 5.741], [8.779, 7.657, 10.77], [9.61, 0.079, 6.168], [5.833, 0.377, 8.208], [2.55, 2.114, 11.474], [0.012, 7.313, 8.86], [5.95, 8.423, 5.412], [5.747, 9.278, 8.478], [7.693, 1.978, 10.003], [1.262, 3.085, 11.496], [7.364, 8.308, 6.256], [4.789, 2.792, 13.683], [2.105, 6.207, 7.827], [7.801, 5.107, 12.944], [8.967, 1.576, 5.99], [7.333, 0.583, 14.596], [4.511, 8.769, 7.532], [5.756, 9.351, 10.101], [7.072, 8.589, 7.839], [4.584, 9.181, 5.938], [8.07, 8.748, 12.995], [2.004, 0.616, 11.992], [1.116, 0.447, 8.288], [6.059, 1.754, 10.252], [8.209, 4.13, 6.68], [3.106, 8.949, 5.26], [9.412, 5.041, 15.129], [9.731, 5.299, 10.633], [8.131, 3.074, 11.113], [5.825, 10.572, 12.335], [8.014, 2.541, 6.912], [8.266, 6.064, 8.58], [9.359, 8.167, 12.234], [0.682, 6.831, 7.455], [0.907, 7.991, 6.377], [1.398, 4.851, 9.838], [6.35, 0.249, 10.855], [1.533, 2.036, 8.274], [5.888, 0.116, 13.983], [8.243, 2.182, 8.484], [1.575, 5.969, 11.988], [2.145, 10.183, 7.295], [6.48, 2.259, 6.504], [1.402, 9.772, 11.247], [10.131, 0.107, 7.725], [10.202, 5.732, 6.799], [4.802, 1.281, 14.394], [7.892, 6.78, 6.086], [8.597, 5.654, 7.03], [3.987, 2.076, 7.314], [8.492, 9.428, 5.848], [6.105, 4.872, 10.992], [0.649, 4.693, 11.307], [3.476, 6.473, 10.181], [7.975, 0.42, 10.56], [5.31, 1.259, 6.945], [0.48, 10.253, 5.289], [3.294, 1.963, 10.032], [3.064, 2.584, 8.512], [1.171, 10.252, 9.737], [3.87, 6.859, 12.846], [2.675, 5.5, 9.146], [2.829, 6.945, 11.65], [9.298, 5.377, 13.596], [6.453, 8.319, 19.352], [7.163, 3.359, 20.189], [1.612, 10.05, 22.808], [1.564, 8.675, 18.747], [3.371, 4.708, 19.447], [4.845, 3.625, 18.702], [8.611, 10.05, 22.806], [7.867, 7.681, 18.173], [-0.022, 10.027, 19.214], [3.363, 9.723, 24.62], [-0.013, 8.786, 20.723], [3.424, 6.056, 20.991], [2.83, 6.739, 16.037], [1.608, 2.077, 22.606], [8.567, 1.826, 20.443], [-0.157, 6.006, 20.935], [3.451, 3.326, 20.901], [5.112, 4.798, 22.806], [6.789, 0.948, 20.975], [8.612, 4.801, 22.81], [5.278, 2.306, 20.387], [9.864, 9.912, 15.024], [3.361, 2.03, 24.56], [-0.14, 7.283, 24.571], [3.363, 11.162, 23.09], [1.952, 3.39, 18.832], [6.862, 7.281, 24.566], [1.613, 4.801, 22.805], [3.733, 9.316, 17.384], [3.582, 8.489, 20.274], [3.247, 0.817, 20.96], [3.422, 10.155, 19.223], [-0.136, 4.472, 24.62], [1.7, 0.76, 18.875], [5.111, 8.577, 24.196], [-0.139, 11.164, 23.091], [8.526, 5.027, 20.449], [6.86, 4.472, 24.622], [-0.024, 0.972, 20.923], [-0.139, 9.725, 24.619], [8.609, 2.078, 22.61], [4.855, 1.008, 18.894], [1.318, 7.377, 20.521], [8.469, 5.834, 18.623], [1.231, 2.841, 15.592], [5.204, 7.239, 20.454], [2.984, 7.495, 17.82], [8.611, 8.578, 24.197], [8.613, 7.329, 22.612], [3.363, 7.281, 24.568], [5.111, 3.326, 24.196], [5.109, 2.076, 22.61], [-0.139, 2.031, 24.563], [1.736, 2.147, 20.474], [6.86, 9.723, 24.621], [10.349, 4.397, 12.81], [5.109, 7.324, 22.613], [4.536, 6.42, 18.579], [8.612, 3.326, 24.196], [1.611, 8.578, 24.2], [1.816, 6.112, 18.842], [6.764, 5.977, 20.973], [-0.138, 5.916, 23.097], [5.113, 10.048, 22.804], [3.362, 5.915, 23.095], [6.862, 2.03, 24.567], [8.128, 9.233, 14.971], [6.862, 5.913, 23.094], [1.61, 7.329, 22.615], [1.612, 3.326, 24.192], [6.863, 11.164, 23.093], [3.361, 4.472, 24.62], [5.691, 9.119, 14.481], [0.052, 4.496, 17.585], [7.097, 2.66, 17.099], [9.38, 8.796, 18.041], [2.047, 4.907, 14.426], [6.125, 7.197, 11.67], [3.298, 2.12, 16.901], [8.97, 0.89, 18.765], [4.476, 3.874, 14.81], [2.413, 8.521, 11.386], [5.281, 6.599, 15.335], [2.256, 9.366, 14.736], [10.074, 1.854, 14.127], [9.749, 3.477, 20.003], [7.447, 7.77, 16.224]]}, "run_times": ["melt and quench of 2 cells with the learned potential PET-MAD, 64 runs (159 atoms): 1,975 to 6,452 s each on 4 vCPUs (AMD EPYC, Intel Xeon).", "r²SCAN relaxation, 127 runs (159 atoms): 155 to 1,009 s each on 16 vCPUs (AMD EPYC, Intel Xeon).", "HSE06 single point, 4 runs (159 atoms): 439 to 896 s each on 16 vCPUs (AMD EPYC, Intel Xeon).", "r²SCAN relaxation (159 atoms): 468 s on 16 vCPUs (AMD EPYC)."]}